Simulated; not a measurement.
{"material": "amorphous Al₃₉B₂₂Ca₂₀Si₁₉ oxide", "nominal_atomic_percent": {"Al": 15.63, "B": 8.82, "Ca": 8.02, "O": 59.92, "Si": 7.62}, "how_its_cells_were_made": "The learned potential PET-MAD-S 1.6 cooled 6 melts of about 98 atoms (starting temperature 3300 to 4400 K) at 91 to 120 K/ps, with its pressure corrected to DFT's, to 45% of their starting temperature, and then to 300 K in a few ps. VASP, in r²SCAN+rVV10 without spin, then relaxed each glass's atoms and volume at 0 K. Springs kept the hot anions from pairing. So fast a quench leaves more disorder than a real glass has, and the composition may really crystallise or unmix.", "cells": 6, "density": {"method": "The volume that VASP's r²SCAN+rVV10 gave after the learned potential's quench.", "known_error": "It was 4% from the measured density (root mean square) in 45 oxide glasses and dense films.", "g_per_cm3": 2.71}, "thermal_conductivity": {"method": "Calculated by the harmonic theory of Allen and Feldman, in r²SCAN+rVV10 without spin, by our plane-wave PAW DFT code. That relaxed each cell's atoms again at its volume, to 0.003 eV/Å, and found its force constants by perturbation theory, at 500 eV and Γ. They were interpolated to 4×4×4 wavevectors, with the long-ranged forces of the Born charges. A mode's diffusivity sums its couplings to the others by the heat flux, and we gave that sum's delta function a Gaussian's standard deviation of 1.4 to 1.5 meV, which is four spacings of the lower half of the modes. The modes have Bose–Einstein statistics, and the structure is frozen at every temperature. Anharmonicity, the long free paths of sound waves, any electrons' heat and a film's interfaces are left out.", "known_error": "It usually reads low, and it failed its check on films. For about 55 bulk oxide glasses at room temperature, it gave a median 0.8 of the measured value, and 0.65 to 1.1 for eight in ten. About a quarter of those were measured as diffusivities, which we multiplied by our own heat capacities. For 19 oxide and nitride films the median was 0.8 too, but that range was 0.5 to 1.6, and it predicted the changes between one laboratory's films no better than assuming none. In–Zn and In–Ga–Zn oxides read 0.45 to 0.75, and no oxide of Hf or Zr could be checked. Other temperatures are nearly unchecked, and the cold values can be much lower still, as Si₃N₄'s was at 100 K.", "numerical_tests": "In tests on three to fourteen oxide cells each, other k-points, a higher cutoff or HSE06 moved the value at 300 K by under 2%. Twice the atoms moved Al₂O₃'s by 2%, and SiO₂'s by −1 ± 8%. VASP's force constants, with our own sum, agreed within 3% in two cells.", "cautions": ["Some of these results are doubtful; see the notes after them."], "at_300_k_w_per_m_k": 0.894, "its_standard_error_over_the_cells": 0.03, "by_cell_at_300_k_w_per_m_k": {"1": 0.896, "2": 0.863, "3": 0.955, "4": 0.957, "5": 0.784, "6": 0.911}, "thermal_diffusivity_at_300_k_mm2_per_s": 0.425, "by_temperature_w_per_m_k": {"100 K": 0.443, "150 K": 0.623, "200 K": 0.746, "250 K": 0.832, "300 K": 0.894, "400 K": 0.975, "500 K": 1.02, "600 K": 1.05}, "notes_on_the_results": {"cautions": ["In cell 3, some interpolated modes away from Γ are imaginary, and are left out."]}}, "minimum_thermal_conductivity": {"method": "Cahill and Pohl's formula, for comparison, with the speeds of sound from Voigt's averages of VASP's r²SCAN+rVV10 elastic constants. For those a learned potential proposed how the ions follow a strain.", "known_error": "For about 75 oxides and nitrides, the value at 300 K was a median 1.0 times the measured one, and 0.7 to 1.6 for eight in ten. Such cells' Young's moduli average about a fifth under the measured ones, so the speeds are probably a tenth low.", "longitudinal_and_transverse_speeds_km_per_s": [6.26, 3.48], "at_300_k_w_per_m_k": 1.2, "at_high_temperature_w_per_m_k": 1.4}, "thermodynamics": {"method": "Our harmonic sums over the same r²SCAN+rVV10 modes of our DFT code, at constant volume.", "known_error": "They weren't checked against measurements. They leave out anharmonicity, expansion, the glass transition and the configurational entropy.", "heat_capacity_j_per_g_k": {"100 K": 0.278, "150 K": 0.439, "200 K": 0.574, "250 K": 0.685, "300 K": 0.775, "400 K": 0.909, "500 K": 0.997, "600 K": 1.06}, "vibrational_entropy_at_300_k_j_per_k_and_mole_of_atoms": 14.8, "zero_point_energy_mev_per_atom": 97.3}, "vibrations": {"method": "Our sums over the same harmonic r²SCAN+rVV10 modes and Allen–Feldman diffusivities of our DFT code, with the cells pooled. A participation ratio is 1 where all atoms share a mode's energy equally.", "known_error": "They weren't checked against measurements. In four cells of various glasses, VASP's wavenumbers agreed within about 5 cm⁻¹ (root mean square). So small a cell describes the lowest band poorly, and overstates a localised mode's participation ratio.", "columns": ["per cent of the modes", "their mean diffusivity in mm²/s", "per cent of the conductivity at 300 K", "their mean participation ratio at Γ", "per cent of the infrared intensity at Γ, by the Born charges of every cell"], "by_wavenumber_per_cm": {"0 to 100": [5.0, 0.855, 15.7, 0.34, 0.5], "100 to 200": [13.8, 0.582, 28.9, 0.38, 2.3], "200 to 300": [14.3, 0.48, 23.0, 0.43, 4.7], "300 to 400": [12.3, 0.39, 14.5, 0.44, 5.9], "400 to 500": [9.7, 0.301, 7.6, 0.39, 7.2], "500 to 600": [7.6, 0.232, 3.9, 0.32, 6.7], "600 to 700": [8.6, 0.202, 3.1, 0.28, 9.4], "700 to 800": [7.4, 0.151, 1.6, 0.21, 9.3], "800 to 900": [4.9, 0.12, 0.6, 0.11, 10.0], "900 to 1000": [5.2, 0.115, 0.5, 0.11, 10.8], "1000 to 1100": [4.4, 0.122, 0.3, 0.1, 8.6], "1100 to 1200": [1.9, 0.092, 0.1, 0.05, 6.0], "1200 to 1300": [1.5, 0.096, 0.1, 0.05, 5.8], "1300 to 1400": [1.3, 0.065, 0.0, 0.04, 4.8], "1400 to 1500": [1.5, 0.111, 0.0, 0.03, 6.5], "1500 to 1600": [0.3, 0.041, 0.0, 0.02, 1.5]}}, "dielectric_response": {"method": "Perturbation theory in r²SCAN+rVV10 by our DFT code, on a shifted 2×2×2 mesh, with the ions' part from the harmonic modes at Γ. One soft mode can dominate that part in a cell, so these are medians over every cell.", "known_error": "These weren't themselves checked against measurements. In 356 oxide cells both constants were a median 2% above those of a method in VASP, whose static constant erred by about 25% against measured oxides. That one was 1.6 to 1.8 times too high for five of nine films with much La or Zr, and only 0.4 to 0.6 of the four highest measured constants, those of Nb₂O₅, SrTa₂O₆, LaLuO₃ and a bismuth borate.", "electronic_dielectric_constant": 2.6, "static_dielectric_constant": 7.36, "mean_born_charges_e": {"Al": 2.71, "B": 2.12, "Ca": 2.37, "O": -1.72, "Si": 3.07}}, "run_times": ["r²SCAN+rVV10 relaxation, perturbation theory with a field and Allen–Feldman sums in our DFT code, 6 runs (97 to 100 atoms): 262 to 442 s each on 16 vCPUs (AMD EPYC)."]}